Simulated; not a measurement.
{"formula": "V2GeC", "space_group": "P6_3/mmc", "property": "the elastic constants, and the bulk, shear and Young's moduli, in a hybrid", "method": {"name": "small strains in a hybrid, starting from the crystal as relaxed in r²SCAN0", "program": "dft", "run_in": "r²SCAN0", "in_general": "The crystal is strained slightly along each independent direction, in the hybrid that relaxed it and its own magnetic order. Each cell's atoms are relaxed on a coarse k-mesh, and r²SCAN's change of stress on a fine one corrects for that, except in a magnetic or correlated insulator, or where a strain nearly closes r²SCAN's gap. The moduli are Hill's means at 0 K. The DFT code relaxes the crystal and each strained cell's atoms, and gives the stresses. Our own scripts combine them and fit the constants.", "caveats": ["Those differ slightly, which adds to the error of any difference between the runs, and can by itself fail a check."]}, "caution": "Some of these results are doubtful; see the notes after them.", "values": {"bulk_modulus_in_GPa": null, "shear_modulus_in_GPa": null, "Young's_modulus_in_GPa": null}, "structure": {"cell": {"a": 2.993, "c": 11.706}, "sites": [["V", "4f", "1/3", "2/3", 0.5904], ["Ge", "2c", "1/3", "2/3", 0.25], ["C", "2a", 0, 0, 0]], "relaxed_in": "r²SCAN0", "starting_structure": "a calculated one from the Materials Project"}, "notes_on_the_results": {"notes": ["There are no reliable elastic constants in r²SCAN0. A strained cell lies 4.0 meV per atom lower than it would if its stress were linear in the strain, so the stresses give no reliable elastic constants. That can happen where a strain lets an open shell's orbitals or spins settle into another state, or where the crystal is near an instability.", "A linear fit to the stresses all the same gives, in GPa, C₁₁ = 385, C₁₂ = 144, C₁₃ = 162, C₃₃ = 389, C₄₄ = 207 (atoms relaxed under strains of about 2%, x along a and y in the plane of a and b). Hill's mean of those gives a bulk modulus of 233 GPa and a shear modulus of 147 GPa. These numbers may be far off, and don't count as results."]}, "run_times": {"this_calculation": ["r²SCAN relaxation in a fixed cell for the elastic constants, 10 runs (8 atoms, 3,174 k-points, spin-polarised): from 38 s (3 steps) to 6.3 min (4 steps) on 16 vCPUs, summing to 24 min.", "r²SCAN0 relaxation in a fixed cell for the elastic constants, 5 runs (8 atoms, 128 k-points, spin-polarised): from 2.2 min to 12 min (both of those: 4 steps) on 16 vCPUs, summing to 24 min.", "r²SCAN single point for the elastic constants, 18 runs (8 atoms, spin-polarised): from 4 s (128 k-points) to 10 s (243 k-points) on 4 vCPUs (AMD EPYC), summing to 2.0 min.", "r²SCAN single point for the elastic constants, 10 runs (8 atoms, 3,174 k-points, spin-polarised): 27 s to 5.5 min each on 16 vCPUs, summing to 21 min.", "r²SCAN0 single point for the elastic constants, 5 runs (8 atoms, 243 k-points, spin-polarised): 1.7 to 7.2 min each on 16 vCPUs, summing to 23 min.", "Together these used 25 vCPU-hours."]}}